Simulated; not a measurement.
{"formula": "NbPS6", "space_group": "I4_1/acd", "property": "electric field gradients and quadrupole couplings", "method": {"name": "r²SCAN+rVV10", "program": "dft", "known_error": "In our tests on 74 crystals, 83 quadrupole couplings of various elements lay typically 10% from the measured ones, and within 25% four times in five, though small ones can be far off."}, "notes": ["The gradients are for atoms at rest. Vzz is the tensor's principal value of largest size. A coupling is the size of eQVzz/h, for the isotope's tabulated quadrupole moment Q (Stone, IAEA, INDC(NDS)-0833, 2021). A site's number counts its element's sites in the structure's order."], "caution": "Some of these results are doubtful; see the notes after them.", "structure": {"origin_choice": 2, "cell": {"a": 15.948, "c": 13.201}, "sites": [["Nb", "16f", 0.0757, 0.3257, 0.125], ["P", "16e", 0.4307, 0, 0.25], ["S", "32g", 0.0012, 0.0304, 0.6255], ["S", "32g", 0.0439, 0.2041, 0.0015], ["S", "32g", 0.1454, 0.1025, 0.768]], "relaxed_in": "r²SCAN+rVV10", "starting_structure": "a guess, made by putting other elements into another crystal's structure, and relaxing or resizing it with learned potentials"}, "values": {"sites": {"Nb": {"Vzz_1e21_V_per_m2": -5.41, "asymmetry": 0.8, "Vzz_axis": "at 76° to its shortest bond (to S)", "isotope": "93Nb", "quadrupole_coupling_size_MHz": 41.9, "highest_NQR_line_MHz": 6.6}, "P": {"Vzz_1e21_V_per_m2": 0.72, "asymmetry": 0.84}, "S1": {"Vzz_1e21_V_per_m2": 15.6, "asymmetry": 0.91, "isotope": "33S", "quadrupole_coupling_size_MHz": 26.2, "highest_NQR_line_MHz": 14.8}, "S2": {"Vzz_1e21_V_per_m2": 18.2, "asymmetry": 0.05, "isotope": "33S", "quadrupole_coupling_size_MHz": 30.5, "highest_NQR_line_MHz": 15.2}, "S3": {"Vzz_1e21_V_per_m2": 14.5, "asymmetry": 0.35, "isotope": "33S", "quadrupole_coupling_size_MHz": 24.3, "highest_NQR_line_MHz": 12.4}}}, "ground_state": {"method": "r²SCAN+rVV10", "program": "dft", "energy_above_hull_meV_per_atom": 1, "magnetic_order": "none"}, "notes_on_the_results": {"notes": ["By Löwdin's projections, Nb's d orbitals hold 3.85 electrons, and dxy + dx²−y² − (dxz + dyz)/2 − dz² is −0.22, with z along the axis of Vzz. These counts move charge from anions to cations, so they compare only between sites with like neighbours, and to about 0.03 electron. A positive imbalance makes Vzz more positive, but uneven p orbitals, which aren't counted, often outweigh it.", "Where the asymmetry is near 1, Vzz's sign and axis say little.", "The remaining notes are on the crystal's structure and ground state.", "At its size, the gap in r²SCAN+rVV10 is typically 20 to 40% too narrow, by our tests, and can be under half the real one."]}, "run_times": {"this_property": ["r²SCAN+rVV10 single point with electric field gradients (64 atoms, 3×3×3 k-mesh): 33 s on 16 vCPUs (AMD EPYC).", "r²SCAN+rVV10 single point (64 atoms, 3×3×3 k-mesh): 52 s on 16 vCPUs (AMD EPYC).", "Together these used 23 vCPU-minutes."]}}